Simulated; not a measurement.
{"material": "amorphous SiO₂/largely crystalline HfO₂ with an oxide layer of 50% La and 50% Lu, at 10.9×10¹⁴ cations/cm²", "family": "thinner and thicker dipole layers between amorphous silica and largely crystalline hafnia", "design": {"dopant": "La", "codopant": "Lu", "share": 50, "cations": 12}, "added_cations_1e14_per_cm2": {"La": 5.44, "Lu": 5.44}, "method": "Learned potentials made this structure. NEP89 quenched the two films, and PET-MAD relaxed them, and then, with every mass set to 25 u, melted the middle of the stack at 5000 K, held it at 3200 K for 4.5 ps, cooled it to 1400 K in 9 ps and then to 100 K, and relaxed it. r²SCAN at 500 eV (PAW, Γ point, dipole correction) then relaxed it for up to 12 steps, towards 0.12 eV/Å. Atoms tagged 0 stayed where the potentials put them, and those tagged 2 moved as one body. The undoped stacks' and crystalline oxides' values were calculated beforehand in the DFT code, with the same PAW files. A threshold shift is the vacuum step of a blank, which is the same stack with a layer of HfO₂, less this stack's. The blank's layer has as many cations as this one. What HSE06 adds to the blank is taken from a blank with eight. No cell was tested for whether bonds still join the silica to the hafnia.", "check_against_measurements": "At this dose the method failed its check. With La, Al and Y, mean shifts from the blank were 0.37 V off, where predicting no shift gives 0.29, though the three came out in the measured order. From the stack with no layer, which wasn't the check's zero, they were 0.20 V off. The measured values were interpolated or scaled from other doses, and the other elements and quantities are unchecked at this one. Measured with La alone, in other stacks: −55 mV for each 10¹⁴/cm² (Suarez-Segovia et al., IEEE Electron Device Letters), and −0.35 V from a cap of unknown dose (Sato et al., VLSI Symposium 2008). No measured shift was compared for Lu.", "limits": "There is no silicon channel, gate metal or fixed charge, and the layer was put at the interface by hand. The potentials have no explicit long-range electrostatics. PET-MAD's energies favour large dipoles more than r²SCAN's do, so it probably exaggerates differences between layers. The slab's free faces can set its gap. The melt's height is fixed by an assumed volume for each oxide, which the added thickness mostly repeats.", "note": "This is one small glass. Its step scatters from glass to glass by 0.6 to 1.2 V, depending on the layer, so only the mean of many is a prediction. A state's shares are as the DFT code divides it among the atoms, and another division would give other shares.", "zero_of_the_shifts": "The blank only adds HfO₂ to HfO₂, which should shift nothing, yet its vacuum step lies 0.41 ± 0.05 V from that of the stack with no layer, for an unknown cause. So the zero of these shifts is unsure by about that much, and those from the blank were mostly more negative than the measured ones.", "threshold_shift_of_all_cells_V": {"mean": -0.626, "standard_error": 0.07, "cells": 127, "mean_from_the_stack_with_no_layer": -0.213}, "r2SCAN": {"vacuum_step_hafnia_less_silica_eV": -0.777, "slab_gap_eV": 4.213, "highest_filled_state_shares": {"O": 0.94, "Si": 0.02, "Hf": 0.0, "Lu": 0.02, "La": 0.01}, "lowest_empty_state_shares": {"O": 0.4, "Si": 0.0, "Hf": 0.58, "Lu": 0.0, "La": 0.02}, "threshold_shift_V": -0.966, "largest_force_left_eV_per_angstrom": 0.078, "dopants": {"La": {"effective_coordination_number": 5.38, "oxygen_bond_angstrom": 2.435, "share_of_its_oxygens_on_Si": 0.21, "share_of_its_oxygens_on_Hf": 0.66}, "Lu": {"effective_coordination_number": 5.71, "oxygen_bond_angstrom": 2.246, "share_of_its_oxygens_on_Si": 0.33, "share_of_its_oxygens_on_Hf": 0.52}}, "Si_O_Si_bridges": 43, "oxygens_on_one_Si": 10, "O_O_bonds": 0}, "structure_from_the_learned_potentials": {"cell_angstrom": [10.5, 10.5, 31.0], "elements": "O O O O Si O O Si Si Si O O Si O O O O Si Si O O O O O Si Si O Si O O O O O Si Si Si O Si Si Si Si O O O O O O Si O O O O O O O O O O Si Si Si O O Si O O Si O O O Si O O O O O Hf O O Hf O O O O Hf O O O O O O O Hf O Hf O Hf O O Hf O O Hf Hf Hf Hf O Hf Hf O O Hf O O Hf O O O O O O Hf Hf O Hf O O O O O Hf Hf Hf O O Hf O Hf O O Hf O O O O Lu Lu Lu O O O La O La La O O La O O O O O La Lu Lu O La O O Lu O O O", "tags": "101101000001100010010001011001010111111110001101100101011110111010010001211112222122122111112211122211121112211212122121211121121212222212211222111111111111111111111111111111", "positions_angstrom": [[0.316, 8.773, 12.342], [8.428, 9.501, 7.589], [1.188, 2.288, 9.798], [0.883, 5.974, 13.041], [6.46, 1.243, 6.113], [4.95, 5.106, 10.435], [7.334, 5.438, 5.83], [0.918, 10.482, 6.627], [5.293, 10.36, 8.358], [8.407, 6.592, 6.288], [3.147, 2.494, 6.196], [9.305, 4.474, 12.676], [5.92, 8.926, 10.815], [2.041, 4.934, 6.166], [6.105, 4.55, 8.08], [6.341, 0.931, 7.705], [5.177, 10.139, 9.973], [0.314, 2.493, 8.44], [7.405, 8.448, 8.285], [1.738, 9.489, 10.328], [0.814, 1.424, 7.35], [8.409, 8.034, 5.458], [5.873, 8.886, 7.896], [2.858, 8.446, 12.746], [0.693, 5.272, 7.034], [4.15, 1.793, 12.733], [4.367, 3.305, 13.2], [3.574, 0.929, 6.241], [9.287, 2.164, 8.833], [5.23, 2.64, 9.716], [3.861, 0.274, 7.717], [3.068, 1.756, 11.54], [2.281, 0.068, 5.729], [0.422, 9.37, 9.378], [1.794, 8.412, 11.582], [8.421, 3.16, 12.402], [9.81, 8.262, 17.249], [0.7, 6.55, 9.761], [8.945, 1.278, 10.125], [0.279, 4.856, 12.101], [0.033, 10.273, 13.109], [7.872, 6.982, 7.78], [10.147, 10.115, 5.679], [5.003, 0.852, 5.443], [6.547, 9.198, 12.288], [10.221, 7.888, 9.671], [0.218, 3.897, 7.699], [6.28, 2.139, 10.828], [8.931, 10.234, 13.136], [9.927, 5.966, 6.263], [1.153, 6.205, 8.262], [4.97, 7.626, 10.868], [7.592, 0.254, 5.453], [0.808, 0.854, 12.17], [3.555, 4.084, 8.207], [7.357, 1.071, 10.231], [7.123, 6.438, 11.708], [7.086, 3.388, 11.497], [1.501, 2.094, 11.394], [6.264, 4.364, 6.448], [5.526, 6.209, 11.575], [9.779, 10.395, 9.942], [10.481, 5.332, 10.542], [4.898, 4.13, 9.12], [9.306, 2.153, 11.449], [6.743, 2.852, 5.998], [3.355, 4.049, 6.581], [1.201, 3.514, 12.118], [0.94, 9.397, 7.831], [4.732, 4.597, 5.893], [8.635, 9.6, 5.98], [7.35, 8.59, 9.927], [4.554, 9.487, 23.742], [4.033, 7.988, 15.419], [3.155, 4.121, 21.834], [3.19, 7.707, 21.823], [9.627, 8.196, 19.216], [7.323, 0.741, 25.501], [2.025, 9.486, 23.535], [0.783, 2.488, 25.124], [7.323, 7.743, 25.513], [8.189, 6.511, 19.403], [7.323, 4.236, 25.508], [4.88, 4.242, 25.55], [6.688, 2.364, 17.666], [4.88, 7.736, 25.552], [4.558, 2.49, 23.736], [5.291, 4.0, 18.236], [5.368, 7.39, 18.317], [3.772, 9.385, 19.715], [8.016, 1.424, 16.537], [7.74, 2.21, 19.463], [6.028, 2.488, 25.13], [9.802, 9.487, 23.744], [4.907, 4.016, 14.959], [5.664, 5.588, 20.545], [7.254, 2.395, 21.406], [4.881, 0.74, 25.552], [7.274, 5.996, 23.552], [6.027, 9.487, 25.133], [8.43, 9.661, 19.69], [0.577, 7.748, 20.517], [6.697, 5.798, 17.72], [0.778, 5.988, 25.126], [1.938, 2.384, 21.442], [7.505, 9.499, 21.458], [0.6, 3.534, 20.609], [3.44, 7.738, 24.021], [6.022, 5.989, 25.133], [8.128, 4.262, 21.78], [3.094, 2.369, 19.609], [8.687, 7.74, 24.035], [0.778, 0.782, 21.192], [7.273, 9.489, 23.548], [7.45, 6.167, 21.285], [4.557, 5.99, 23.733], [10.135, 4.242, 25.555], [4.979, 6.046, 13.15], [2.076, 7.741, 25.499], [8.524, 0.83, 21.912], [9.803, 5.991, 23.74], [4.289, 4.211, 19.991], [4.525, 0.802, 20.177], [3.302, 0.724, 21.827], [3.443, 4.239, 24.018], [6.117, 0.394, 21.215], [3.118, 4.055, 15.694], [2.03, 2.49, 23.535], [7.783, 4.063, 17.262], [2.076, 4.235, 25.492], [4.469, 7.446, 20.228], [3.445, 0.738, 24.019], [8.691, 4.24, 24.033], [10.136, 0.739, 25.553], [9.806, 2.492, 23.741], [0.782, 9.486, 25.125], [6.167, 7.97, 21.197], [8.693, 0.739, 24.03], [2.076, 0.736, 25.489], [5.151, 0.891, 18.208], [9.65, 7.068, 15.602], [2.027, 5.994, 23.54], [10.134, 7.736, 25.557], [7.278, 2.494, 23.546], [3.166, 5.889, 19.699], [2.862, 9.567, 14.529], [8.458, 8.089, 12.06], [0.729, 9.902, 16.77], [10.359, 5.27, 15.783], [8.1, 2.588, 13.872], [5.474, 2.398, 15.893], [9.967, 1.329, 19.42], [8.626, 7.741, 21.907], [2.475, 6.281, 14.6], [1.353, 5.753, 21.275], [0.628, 1.676, 17.186], [5.641, 5.619, 15.898], [3.045, 2.099, 17.11], [6.245, 9.347, 15.682], [3.983, 0.748, 13.941], [5.379, 2.72, 20.852], [1.897, 7.011, 10.742], [1.086, 7.96, 15.38], [9.509, 3.148, 15.863], [6.247, 7.349, 14.749], [4.759, 9.171, 17.195], [7.756, 6.831, 16.468], [6.93, 0.49, 14.327], [8.424, 7.522, 14.067], [2.87, 10.264, 16.658], [1.878, 9.428, 21.163], [5.602, 1.362, 12.081], [0.541, 9.802, 18.916], [0.742, 10.455, 14.557]]}, "structure_after_r2SCAN": {"cell_angstrom": [10.5, 10.5, 31.0], "elements": "O O O O Si O O Si Si Si O O Si O O O O Si Si O O O O O Si Si O Si O O O O O Si Si Si O Si Si Si Si O O O O O O Si O O O O O O O O O O Si Si Si O O Si O O Si O O O Si O O O O O Hf O O Hf O O O O Hf O O O O O O O Hf O Hf O Hf O O Hf O O Hf Hf Hf Hf O Hf Hf O O Hf O O Hf O O O O O O Hf Hf O Hf O O O O O Hf Hf Hf O O Hf O Hf O O Hf O O O O Lu Lu Lu O O O La O La La O O La O O O O O La Lu Lu O La O O Lu O O O", "tags": "101101000001100010010001011001010111111110001101100101011110111010010001211112222122122111112211122211121112211212122121211121121212222212211222111111111111111111111111111111", "positions_angstrom": [[0.501, 8.789, 12.25], [8.428, 9.501, 7.589], [1.222, 2.356, 9.76], [0.957, 6.026, 13.022], [6.46, 1.243, 6.113], [4.971, 5.111, 10.398], [7.334, 5.438, 5.83], [0.918, 10.482, 6.627], [5.293, 10.36, 8.358], [8.407, 6.592, 6.288], [3.147, 2.494, 6.196], [9.361, 4.512, 12.654], [5.941, 8.922, 10.813], [2.041, 4.934, 6.166], [6.105, 4.55, 8.08], [6.341, 0.931, 7.705], [5.192, 10.133, 9.973], [0.314, 2.493, 8.44], [7.405, 8.448, 8.285], [1.806, 9.563, 10.209], [0.814, 1.424, 7.35], [8.409, 8.034, 5.458], [5.873, 8.886, 7.896], [3.128, 8.629, 12.475], [0.693, 5.272, 7.034], [4.113, 1.832, 12.675], [4.368, 3.383, 12.955], [3.574, 0.929, 6.241], [9.287, 2.164, 8.833], [5.253, 2.645, 9.726], [3.861, 0.274, 7.717], [3.101, 1.746, 11.424], [2.281, 0.068, 5.729], [0.437, 9.399, 9.368], [1.96, 8.492, 11.444], [8.48, 3.196, 12.359], [9.942, 8.139, 16.966], [0.759, 6.578, 9.762], [8.95, 1.289, 10.128], [0.346, 4.896, 12.104], [0.113, 10.27, 12.966], [7.872, 6.982, 7.78], [10.147, 10.115, 5.679], [5.003, 0.852, 5.443], [6.594, 9.136, 12.279], [10.255, 7.908, 9.699], [0.218, 3.897, 7.699], [6.277, 2.139, 10.863], [9.018, 10.213, 12.872], [9.927, 5.966, 6.263], [1.153, 6.205, 8.262], [5.045, 7.591, 10.801], [7.592, 0.254, 5.453], [0.845, 0.904, 12.08], [3.555, 4.084, 8.207], [7.367, 1.08, 10.272], [7.242, 6.428, 11.526], [7.088, 3.392, 11.53], [1.549, 2.141, 11.336], [6.264, 4.364, 6.448], [5.647, 6.185, 11.473], [9.786, 10.403, 9.934], [10.547, 5.375, 10.553], [4.898, 4.13, 9.12], [9.36, 2.22, 11.39], [6.743, 2.852, 5.998], [3.355, 4.049, 6.581], [1.263, 3.545, 12.108], [0.94, 9.397, 7.831], [4.732, 4.597, 5.893], [8.635, 9.6, 5.98], [7.377, 8.64, 9.905], [4.677, 9.292, 23.331], [4.164, 7.933, 15.182], [3.294, 3.937, 21.433], [3.307, 7.523, 21.414], [9.726, 8.006, 18.911], [7.446, 0.546, 25.091], [2.148, 9.29, 23.125], [0.906, 2.293, 24.713], [7.446, 7.548, 25.103], [8.33, 6.328, 19.043], [7.446, 4.041, 25.097], [5.003, 4.046, 25.14], [6.868, 2.228, 17.331], [5.003, 7.54, 25.142], [4.682, 2.295, 23.326], [5.461, 3.83, 17.864], [5.559, 7.249, 17.99], [3.947, 9.203, 19.298], [8.255, 1.261, 16.314], [7.884, 2.078, 19.122], [6.151, 2.293, 24.72], [9.925, 9.292, 23.334], [5.165, 4.007, 14.652], [5.807, 5.4, 20.132], [7.344, 2.203, 21.032], [5.004, 0.545, 25.142], [7.397, 5.801, 23.142], [6.15, 9.292, 24.723], [8.522, 9.478, 19.312], [0.691, 7.522, 20.171], [6.898, 5.66, 17.417], [0.901, 5.793, 24.716], [2.098, 2.194, 21.046], [7.595, 9.313, 21.063], [0.737, 3.32, 20.219], [3.563, 7.543, 23.611], [6.146, 5.794, 24.723], [8.245, 4.071, 21.396], [3.241, 2.195, 19.198], [8.81, 7.544, 23.624], [0.91, 0.613, 20.917], [7.396, 9.294, 23.138], [7.564, 5.974, 20.923], [4.68, 5.795, 23.323], [10.258, 4.047, 25.144], [5.183, 5.952, 13.052], [2.199, 7.546, 25.089], [8.636, 0.637, 21.508], [9.926, 5.796, 23.33], [4.427, 4.029, 19.578], [4.648, 0.642, 19.767], [3.445, 0.532, 21.413], [3.566, 4.044, 23.608], [6.234, 0.22, 20.801], [3.396, 4.0, 15.469], [2.153, 2.295, 23.125], [7.975, 3.93, 16.972], [2.2, 4.04, 25.082], [4.607, 7.254, 19.851], [3.568, 0.543, 23.608], [8.814, 4.045, 23.623], [10.259, 0.544, 25.142], [9.929, 2.297, 23.33], [0.905, 9.29, 24.715], [6.274, 7.759, 20.87], [8.816, 0.544, 23.62], [2.199, 0.541, 25.079], [5.326, 0.762, 17.814], [9.875, 6.97, 15.305], [2.15, 5.799, 23.129], [10.257, 7.541, 25.147], [7.402, 2.299, 23.136], [3.305, 5.706, 19.282], [2.911, 9.492, 14.356], [8.599, 8.101, 11.839], [0.844, 9.804, 16.581], [10.683, 5.218, 15.609], [8.221, 2.577, 13.81], [5.77, 2.337, 15.489], [10.077, 1.18, 19.162], [8.748, 7.564, 21.493], [2.656, 6.17, 14.594], [1.505, 5.551, 20.858], [0.797, 1.582, 16.949], [5.794, 5.592, 15.657], [3.246, 1.953, 16.673], [6.419, 9.247, 15.504], [3.767, 0.932, 13.965], [5.484, 2.543, 20.481], [2.003, 7.063, 10.656], [1.282, 7.951, 15.184], [9.766, 3.062, 15.696], [6.462, 7.311, 14.513], [4.884, 9.045, 16.959], [7.994, 6.64, 16.145], [7.1, 0.432, 14.204], [8.622, 7.502, 13.817], [2.978, 10.13, 16.475], [1.982, 9.244, 20.718], [5.585, 1.324, 12.1], [0.692, 9.622, 18.713], [0.765, 10.437, 14.428]]}, "run_times": ["melt and quench of 2 cells with the learned potential PET-MAD, 64 runs (174 atoms): 2,757 to 5,370 s each on 4 vCPUs (AMD EPYC, Intel Xeon).", "r²SCAN relaxation, 128 runs (174 atoms): 119 to 1,285 s each on 16 vCPUs (AMD EPYC, Intel Xeon).", "HSE06 single point, 3 runs (174 atoms): 583 to 1,109 s each on 16 vCPUs (AMD EPYC, Intel Xeon)."]}